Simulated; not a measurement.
{"formula": "GeS", "space_group": "P2_1/m", "property": "point defect", "of": {"defect": "interstitial H"}, "method": {"name": "HSE06 supercell at one k-point, with the atoms held where r²SCAN+rVV10 left them after a search in PBEsol, and corrected for its size", "program": "VASP 6.6.1, with our DFT code for the band gap and the permittivities, and pydefect 0.10.1 for the correction"}, "notes": ["Charges from +1 to −1 were calculated, in a supercell of 48 atoms whose images lie 10.6 Å apart. There, at one mean-value k-point, away from Γ, VASP relaxed twelve defect structures with PBEsol, and then, with r²SCAN+rVV10, the best at each charge that the defect held. A relaxation stops, often at its first step in the second functional, once it is predicted to gain under 4 meV more in the first or 8 meV in the second, and that gain is counted. One that runs out of steps may have up to 50 meV left. The size correction (after Kumagai and Oba) uses a static permittivity of 10 to 40 by axis.", "Only the nearest neighbours are listed, so longer bonds may be left out.", "A shallow level's depth isn't the hybrid's own, since the model takes its mass and permittivity from the study in r²SCAN."], "caution": "Some of these results are doubtful; see the notes after them.", "values": {"host_band_gap_eV": 0.47, "stable_charges": [1, 0], "transition_levels": [{"charges": "+1/0", "above_valence_band_eV": 0.47, "below_conduction_band_eV": 0.0, "kind": "shallow donor"}]}, "structure": {"cell": {"a": 4.495, "b": 3.636, "c": 5.639, "beta": 110.66}, "sites": [["Ge", "2e", 0.2421, 0.25, 0.389], ["S", "2e", 0.1326, 0.25, 0.7771]], "relaxed_in": "r²SCAN+rVV10", "starting_structure": "a calculated one from the Alexandria database"}, "ground_state": {"method": "r²SCAN+rVV10", "program": "our DFT code", "energy_above_hull_meV_per_atom": 50, "magnetic_order": "none"}, "notes_on_the_results": {"notes": ["The perfect crystal gains by a distortion that a defect or a carrier set off in another calculation, so it is probably unstable at 0 K, and these numbers are for the undistorted form.", "VASP then ran HSE06 on three of the defect's structures and on the perfect cell, with the atoms held. Those are the states that were stable in r²SCAN or might become so, and the hybrid hasn't tested any other charge. The valence-band top is the perfect cell's highest level, moved by r²SCAN's step from its k-point to the true top, and the gap of 0.5 eV is HSE06's by our DFT code.", "As the Fermi level rises through the gap, the defect's charge goes from +1 to 0. (+1/0) is shallow: no deeper state of its electron was found, and a hydrogen-like model with a calculated band mass of 0.21 free-electron masses binds it by under 0.01 eV. No negative state was found to be stable in the gap (though the crossing (+1/−1) lies only 0.14 eV inside the conduction band).", "Counting from the valence-band top, the study from r²SCAN+rVV10's energies, in the same gap, has (+1/0) at 0.37 eV.", "At a charge of +1, it has 1 S at 1.36 Å, and one Ge atom has moved 0.9 Å away from it.", "The remaining notes are on the crystal's structure and ground state.", "Another structure of this formula, a measured one (COD 2107064) in space group Pnma, whose strongest bonds, judged by their lengths, form layers, lies 30 meV per atom below the crystal.", "In r²SCAN+rVV10, a gap as narrow as this crystal's is often half the real one, or less."], "on_the_method": {"known_error": "This sort of defect wasn't checked systematically, but donors' levels deeper than 0.1 eV were 0.3 eV from measured ones on average, and anion vacancies' 0.5 eV."}}, "run_times": {"this_property": ["Our DFT code, r²SCAN single point, 2 runs (4 atoms): 4 s (96 k-points) and 8 s (420 k-points) on 4 vCPUs (AMD EPYC).", "Our DFT code, r²SCAN single point with band energies, 4 runs (4 atoms, 270 k-points): from 5 s (bands at 20 k-points) to 10 s (bands at 390 k-points) on 4 vCPUs (AMD EPYC), summing to 29 s.", "Our DFT code, HSE06 single point with band energies, 3 runs (4 atoms, 180 k-points): from 54 s (bands at 5 k-points) to 69 s (bands at 10 k-points) on 16 vCPUs (AMD EPYC), summing to 3.0 min.", "Our DFT code, r²SCAN single point with band energies (4 atoms, 200 k-points, bands at 4 k-points): 6 s on 4 vCPUs (AMD EPYC).", "Our DFT code, r²SCAN DFPT Γ-point phonons, permittivity and Born charges with their ground state (4 atoms, 420 k-points, further k-points of its own for the field's response): 32 s on 16 vCPUs (AMD EPYC).", "pydefect, finite-size charge corrections, 17 runs: 2 to 3 s each on 4 vCPUs, summing to 38 s.", "Its runs, timed or not, include those on the perfect crystal, and the semilocal search for the defect's structures."]}}